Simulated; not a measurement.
{"formula": "C3H5NO2SZn", "space_group": "P2_12_12_1", "property": "vacancy", "of": {"defect": "S vacancy", "charge": 0}, "method": {"name": "r²SCAN+rVV10 supercell, relaxed in a fixed cell", "program": "dft", "known_error": "In 25 pure metals the vacancy's energy was 0.3 eV from the measured one on average and up to 1.1 eV off, and five vacancies other than O's in compounds with a gap were 0.2 to 1.1 eV too low; no alloy or metallic compound was checked, and of magnetic compounds only two oxides, whose O vacancies were 0.3 and 0.9 eV too high."}, "notes": ["Only the neutral defect was calculated, though in a crystal with a gap a charged one may cost less.", "The remaining notes are on the crystal's structure and ground state.", "The gap in r²SCAN+rVV10 is typically 20 to 30% too narrow, by our tests."], "structure": {"cell": {"a": 5.931, "b": 8.739, "c": 9.35}, "sites": [["N", "4a", 0.1788, 0.2069, 0.24], ["H", "4a", 0.0204, 0.2256, 0.2774], ["H", "4a", 0.1342, 0.3672, 0.7242], ["H", "4a", 0.1936, 0.1933, 0.6341], ["H", "4a", 0.162, 0.8231, 0.9396], ["H", "4a", 0.1891, 0.0916, 0.2251], ["Zn", "4a", 0.2295, 0.3221, 0.0505], ["C", "4a", 0.0815, 0.2487, 0.7105], ["C", "4a", 0.1582, 0.7439, 0.8486], ["C", "4a", 0.2277, 0.5861, 0.9028], ["O", "4a", 0.0966, 0.5228, 0.9941], ["O", "4a", 0.094, 0.4706, 0.358], ["S", "4a", 0.1083, 0.1454, 0.88]], "relaxed_in": "r²SCAN+rVV10", "starting_structure": "a measured one from the Crystallography Open Database"}, "values": {"formation_energy_with_its_atom_put_in_its_element_eV": null, "element_as": null, "change_of_net_moment_muB": null}, "ground_state": {"method": "r²SCAN+rVV10", "program": "dft", "energy_above_hull_meV_per_atom": 161, "magnetic_order": "none"}, "notes_on_the_results": {"notes": ["Its energy isn't settled. Of the 52 atoms over 5.0 Å away, it moves 7 by more than the 0.5 Å that is allowed. The largest such move is H's 0.81 Å, so the supercell may be too small for it, or the crystal unstable. In a supercell of 104 atoms that repeats every 10.6 Å, the calculation gave 1.75 eV for the vacancy, against orthorhombic S₈ (space group Fddd). A lone vacancy's energy in this crystal may be very different, so nothing here counts as a value. A learned potential (PET-OMat) gave DFT its first guess."]}, "run_times": {"this_property": ["The learned potential PET-OMat, relaxations of a supercell with a vacancy (103 atoms, 1 defect position): 11 min on 16 vCPUs (AMD EPYC).", "r²SCAN+rVV10 relaxation in a fixed cell, 4 runs (9 k-points): from 39 s (103 atoms, 11 steps) to 52 s (103 atoms, 16 steps) on 16 vCPUs, summing to 3.0 min.", "r²SCAN+rVV10 single point, 9 runs: from 15 s (52 atoms, 54 k-points) to 61 s (103 atoms, 9 k-points, spin-polarised) on 16 vCPUs, summing to 4.7 min.", "r²SCAN+rVV10 single point (52 atoms, 18 k-points): 22 s on 4 vCPUs (AMD EPYC).", "Together these used 4.9 vCPU-hours.", "Its runs, timed or not, include those on the perfect crystal, but not any shared ones behind its element's energy."]}}